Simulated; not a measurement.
{"material": "amorphous SiO₂/largely crystalline HfO₂ with an oxide layer of 75% Y and 25% W", "family": "dipole layers between amorphous silica and largely crystalline hafnia", "design": {"dopant": "Y", "codopant": "W", "share": 25}, "added_cations_1e14_per_cm2": {"W": 1.81, "Y": 5.44}, "method": "Learned potentials made this structure. NEP89 quenched the two films, and PET-MAD relaxed them, and then, with every mass set to 25 u, melted the middle of the stack at 5000 K, held it at 3200 K for 4.5 ps, cooled it to 1400 K in 9 ps and then to 100 K, and relaxed it. r²SCAN at 500 eV (PAW, Γ point, dipole correction) then relaxed it for up to 12 steps, towards 0.12 eV/Å. Atoms tagged 0 stayed where the potentials put them, and those tagged 2 moved as one body. The undoped stacks' and crystalline oxides' values were calculated beforehand in the DFT code, with the same PAW files. A threshold shift is the vacuum step of a blank, which is the same stack with a layer of HfO₂, less this stack's.", "check_against_measurements": "This method missed its check: for six elements, differences between mean shifts were 0.32 V off, where 0.25 was allowed and predicting no change gives 0.44. That supports a large change's direction, and not its size. The other quantities are unchecked. No measured shift was compared for W. Measured with Y alone, in other stacks: −0.14 V for 0.1 nm of its oxide, and −0.22 V for 0.7 nm (Zheng et al., IEEE Transactions on Electron Devices, 2022).", "limits": "There is no silicon channel, gate metal or fixed charge, and the layer was put at the interface by hand. The potentials have no explicit long-range electrostatics. PET-MAD's energies favour large dipoles more than r²SCAN's do, so it probably exaggerates differences between layers. The slab's free faces can set its gap. The melt's height is fixed by an assumed volume for each oxide, which the added thickness mostly repeats.", "note": "This is one small glass. Its step scatters from glass to glass by 0.6 to 1.2 V, depending on the layer, so only the mean of many is a prediction. A state's shares are as the DFT code divides it among the atoms, and another division would give other shares.", "zero_of_the_shifts": "The blank only adds HfO₂ to HfO₂, which should shift nothing, yet its vacuum step lies 0.26 ± 0.05 V from that of the stack with no layer, for an unknown cause. So the zero of these shifts is unsure by about that much, and those from the blank were mostly more negative than the measured ones.", "threshold_shift_of_all_cells_V": {"mean": -0.401, "standard_error": 0.072, "cells": 128, "mean_from_the_stack_with_no_layer": -0.137}, "r2SCAN": {"vacuum_step_hafnia_less_silica_eV": -0.605, "slab_gap_eV": 3.773, "highest_filled_state_shares": {"Si": 0.0, "O": 0.95, "Hf": 0.04, "Y": 0.0, "W": 0.0}, "lowest_empty_state_shares": {"Si": 0.0, "O": 0.4, "Hf": 0.04, "Y": 0.04, "W": 0.52}, "threshold_shift_V": -0.903, "largest_force_left_eV_per_angstrom": 0.083, "dopants": {"W": {"effective_coordination_number": 4.27, "oxygen_bond_angstrom": 1.82, "share_of_its_oxygens_on_Si": 0.0, "share_of_its_oxygens_on_Hf": 0.5}, "Y": {"effective_coordination_number": 5.29, "oxygen_bond_angstrom": 2.259, "share_of_its_oxygens_on_Si": 0.46, "share_of_its_oxygens_on_Hf": 0.38}}, "Si_O_Si_bridges": 43, "oxygens_on_one_Si": 10, "O_O_bonds": 0}, "structure_from_the_learned_potentials": {"cell_angstrom": [10.5, 10.5, 30.0], "elements": "Si O O O O O O Si O Si O O Si O Si Si O O O O O O O Si O Si Si Si O Si O O Si O Si O O O Si Si O O O O O O Si Si O O O O O O Si Si O O O O O Si Si O O O O Si O Si O Si O Hf Hf O Hf Hf Hf O O Hf Hf O O Hf Hf O Hf O O O O O O O Hf O Hf Hf O O O Hf O O O O O O Hf O O Hf O O O Hf O O O Hf O O O Hf O Hf O O O O O O O Hf Hf O Hf Hf O O O O O O Y O W Y O Y O O W O O Y O Y O O O O Y O O", "tags": "00010101010100010110011010101001110000010110100111100011001011001011111012222121222122121121212221111221221122111111122222211221112121211221211111111111111111111111111", "positions_angstrom": [[4.192, 7.309, 6.568], [10.113, 2.678, 7.244], [5.676, 0.878, 5.446], [3.987, 3.286, 9.987], [7.445, 2.252, 6.952], [4.637, 4.65, 12.107], [2.158, 2.069, 6.723], [6.736, 7.932, 11.875], [2.629, 6.923, 6.341], [1.63, 2.738, 12.974], [1.363, 6.406, 8.669], [2.386, 5.226, 10.858], [7.486, 5.762, 8.902], [6.693, 7.176, 8.789], [5.198, 10.013, 6.265], [8.616, 0.31, 10.113], [8.448, 8.192, 6.702], [7.482, 5.099, 10.396], [8.26, 7.661, 11.352], [10.499, 6.681, 6.301], [5.989, 3.708, 5.578], [2.81, 2.81, 14.094], [10.45, 7.602, 12.798], [3.377, 1.341, 7.518], [1.273, 9.78, 12.648], [1.363, 6.176, 7.041], [10.483, 0.244, 12.5], [5.959, 2.256, 6.328], [6.737, 9.175, 12.9], [1.162, 3.162, 7.404], [6.44, 9.789, 7.286], [9.0, 5.475, 12.878], [1.378, 6.352, 10.259], [10.06, 0.247, 10.911], [8.837, 1.728, 7.549], [5.156, 6.067, 6.209], [8.263, 9.516, 9.105], [6.666, 4.734, 7.948], [5.213, 7.354, 9.406], [10.13, 4.775, 13.969], [4.788, 8.552, 5.662], [6.931, 1.103, 14.024], [4.662, 5.906, 9.852], [4.737, 2.256, 7.428], [7.548, 0.565, 11.34], [1.644, 3.34, 8.96], [6.424, 5.077, 6.354], [7.541, 0.101, 12.951], [0.814, 4.146, 13.03], [3.316, 5.246, 15.04], [0.317, 3.657, 17.108], [8.926, 6.031, 8.219], [8.643, 1.626, 9.156], [3.774, 10.405, 6.934], [3.852, 3.708, 15.086], [9.465, 6.715, 11.881], [4.245, 7.67, 8.166], [7.83, 5.786, 5.854], [5.525, 8.225, 10.766], [1.404, 4.589, 6.718], [2.493, 7.611, 13.618], [1.444, 8.182, 12.537], [8.938, 6.659, 6.708], [8.978, 0.225, 6.936], [0.47, 1.612, 13.258], [2.813, 1.052, 9.016], [10.349, 6.07, 10.704], [2.597, 2.43, 9.914], [2.105, 2.311, 11.456], [3.931, 4.749, 10.666], [6.342, 6.562, 12.631], [8.029, 9.513, 7.494], [4.211, 7.39, 17.193], [9.39, 1.372, 24.127], [4.142, 9.205, 23.026], [0.643, 7.766, 24.551], [5.891, 1.37, 24.128], [0.652, 3.055, 19.063], [9.39, 6.621, 24.126], [4.035, 9.478, 20.862], [2.392, 8.088, 22.734], [7.64, 9.208, 23.029], [2.392, 6.618, 24.123], [4.158, 4.184, 20.83], [0.638, 5.325, 24.493], [0.641, 3.954, 23.025], [9.231, 5.566, 20.486], [7.636, 5.328, 24.5], [2.387, 0.369, 20.406], [0.721, 9.468, 20.778], [7.642, 2.52, 24.553], [9.548, 1.711, 18.661], [5.891, 2.84, 22.738], [2.54, 9.659, 18.659], [7.642, 7.769, 24.554], [4.14, 7.766, 24.552], [7.64, 3.958, 23.028], [4.09, 1.548, 20.511], [7.61, 8.274, 19.303], [5.839, 0.409, 20.374], [7.666, 9.512, 20.905], [2.391, 2.838, 22.732], [4.139, 2.517, 24.552], [4.18, 8.097, 19.224], [7.636, 0.078, 24.502], [9.379, 0.119, 22.542], [7.651, 1.459, 20.423], [5.842, 9.426, 19.052], [0.644, 2.516, 24.551], [2.387, 0.114, 22.541], [2.374, 5.606, 20.449], [9.214, 4.28, 18.918], [2.362, 7.176, 19.141], [4.142, 3.006, 18.996], [0.525, 7.13, 17.292], [6.002, 6.902, 18.793], [0.708, 1.522, 20.557], [0.642, 9.204, 23.025], [9.39, 8.092, 22.738], [5.886, 0.117, 22.542], [0.638, 0.075, 24.495], [4.141, 3.955, 23.025], [2.388, 5.364, 22.54], [5.784, 1.679, 18.638], [5.89, 4.17, 18.883], [5.891, 6.618, 24.127], [5.885, 5.367, 22.54], [5.914, 5.494, 20.436], [2.425, 4.257, 18.941], [9.372, 9.426, 18.929], [4.142, 0.075, 24.497], [7.716, 2.554, 16.928], [5.892, 8.091, 22.738], [2.394, 1.652, 18.552], [9.379, 5.368, 22.541], [7.581, 2.863, 18.953], [9.468, 0.382, 20.342], [9.391, 2.842, 22.738], [2.391, 1.369, 24.125], [0.45, 8.002, 19.126], [4.141, 5.324, 24.496], [9.131, 6.888, 18.846], [7.59, 4.173, 20.884], [0.6, 4.205, 20.821], [4.234, 6.692, 20.659], [7.204, 8.427, 17.037], [9.744, 2.12, 16.163], [0.478, 6.677, 20.627], [2.54, 0.172, 16.978], [4.292, 6.395, 13.474], [0.208, 5.846, 15.014], [6.874, 4.487, 12.352], [1.867, 7.729, 11.012], [7.195, 5.696, 16.618], [6.082, 7.098, 16.714], [4.168, 0.498, 16.382], [4.085, 3.149, 16.606], [2.12, 6.962, 15.939], [5.376, 3.61, 14.458], [5.952, 1.919, 15.892], [5.545, 7.269, 15.015], [9.207, 3.708, 14.727], [2.193, 9.154, 16.127], [1.216, 1.073, 16.204], [9.525, 5.52, 16.969], [7.554, 6.777, 20.764], [9.136, 10.33, 13.318]]}, "structure_after_r2SCAN": {"cell_angstrom": [10.5, 10.5, 30.0], "elements": "Si O O O O O O Si O Si O O Si O Si Si O O O O O O O Si O Si Si Si O Si O O Si O Si O O O Si Si O O O O O O Si Si O O O O O O Si Si O O O O O Si Si O O O O Si O Si O Si O Hf Hf O Hf Hf Hf O O Hf Hf O O Hf Hf O Hf O O O O O O O Hf O Hf Hf O O O Hf O O O O O O Hf O O Hf O O O Hf O O O Hf O O O Hf O Hf O O O O O O O Hf Hf O Hf Hf O O O O O O Y O W Y O Y O O W O O Y O Y O O O O Y O O", "tags": "00010101010100010110011010101001110000010110100111100011001011001011111012222121222122121121212221111221221122111111122222211221112121211221211111111111111111111111111", "positions_angstrom": [[4.192, 7.309, 6.568], [10.113, 2.678, 7.244], [5.676, 0.878, 5.446], [3.951, 3.275, 9.959], [7.445, 2.252, 6.952], [4.629, 4.592, 12.06], [2.158, 2.069, 6.723], [6.604, 7.938, 11.864], [2.629, 6.923, 6.341], [1.332, 2.751, 12.759], [1.363, 6.406, 8.669], [2.408, 5.312, 10.892], [7.486, 5.762, 8.902], [6.693, 7.176, 8.789], [5.198, 10.013, 6.265], [8.578, 0.3, 10.105], [8.448, 8.192, 6.702], [7.482, 5.099, 10.375], [8.089, 7.765, 11.211], [10.499, 6.681, 6.301], [5.989, 3.708, 5.578], [2.384, 2.889, 13.946], [10.259, 7.823, 12.63], [3.377, 1.341, 7.518], [1.268, 9.858, 12.648], [1.363, 6.176, 7.041], [10.391, 0.184, 12.454], [5.959, 2.256, 6.328], [6.63, 9.185, 12.874], [1.162, 3.162, 7.404], [6.44, 9.789, 7.286], [8.823, 5.681, 12.674], [1.367, 6.413, 10.257], [10.012, 0.122, 10.866], [8.837, 1.728, 7.549], [5.156, 6.067, 6.209], [8.263, 9.516, 9.105], [6.666, 4.734, 7.948], [5.213, 7.354, 9.406], [9.798, 4.674, 13.574], [4.788, 8.552, 5.662], [6.984, 1.005, 14.106], [4.666, 5.89, 9.82], [4.737, 2.256, 7.428], [7.524, 0.573, 11.342], [1.644, 3.34, 8.96], [6.424, 5.077, 6.354], [7.498, 0.05, 12.932], [0.462, 4.107, 12.59], [3.221, 5.235, 14.836], [-0.483, 3.418, 16.56], [8.926, 6.031, 8.219], [8.643, 1.626, 9.156], [3.774, 10.405, 6.934], [3.533, 3.638, 14.878], [9.338, 6.881, 11.712], [4.245, 7.67, 8.166], [7.83, 5.786, 5.854], [5.404, 8.25, 10.75], [1.404, 4.589, 6.718], [2.192, 7.492, 13.567], [1.312, 8.253, 12.484], [8.938, 6.659, 6.708], [8.978, 0.225, 6.936], [0.177, 1.653, 13.066], [2.813, 1.052, 9.016], [10.314, 6.195, 10.635], [2.578, 2.41, 9.891], [2.0, 2.234, 11.371], [3.931, 4.734, 10.632], [6.214, 6.565, 12.59], [8.029, 9.513, 7.494], [3.647, 7.444, 16.697], [8.68, 1.226, 23.616], [3.432, 9.059, 22.515], [-0.067, 7.62, 24.04], [5.181, 1.224, 23.617], [-0.084, 2.874, 18.51], [8.68, 6.475, 23.615], [3.319, 9.328, 20.358], [1.682, 7.942, 22.223], [6.93, 9.062, 22.518], [1.682, 6.472, 23.612], [3.432, 4.059, 20.321], [-0.072, 5.179, 23.982], [-0.069, 3.808, 22.514], [8.58, 5.435, 19.994], [6.926, 5.182, 23.988], [1.667, 0.228, 19.918], [0.027, 9.326, 20.298], [6.932, 2.374, 24.042], [8.78, 1.559, 18.248], [5.181, 2.694, 22.227], [1.772, 9.472, 18.208], [6.932, 7.623, 24.043], [3.43, 7.62, 24.041], [6.93, 3.812, 22.516], [3.402, 1.387, 19.974], [6.949, 8.126, 18.852], [5.151, 0.26, 19.883], [6.956, 9.385, 20.415], [1.681, 2.692, 22.221], [3.429, 2.371, 24.041], [3.47, 7.98, 18.731], [6.926, -0.068, 23.991], [8.669, -0.027, 22.031], [6.929, 1.326, 19.998], [5.144, 9.27, 18.572], [-0.066, 2.37, 24.04], [1.677, -0.032, 22.03], [1.682, 5.428, 19.908], [8.559, 4.16, 18.424], [1.706, 6.913, 18.437], [3.461, 2.873, 18.506], [-0.245, 7.043, 16.78], [5.371, 6.755, 18.264], [0.004, 1.387, 20.065], [-0.068, 9.058, 22.514], [8.68, 7.946, 22.227], [5.176, -0.029, 22.031], [-0.072, -0.071, 23.984], [3.431, 3.809, 22.514], [1.678, 5.218, 22.029], [5.161, 1.505, 18.111], [5.208, 4.02, 18.436], [5.181, 6.472, 23.616], [5.175, 5.221, 22.029], [5.227, 5.379, 19.934], [1.712, 4.071, 18.408], [8.697, 9.279, 18.476], [3.432, -0.071, 23.986], [7.084, 2.579, 16.501], [5.182, 7.945, 22.227], [1.651, 1.459, 18.043], [8.669, 5.222, 22.03], [6.93, 2.746, 18.534], [8.76, 0.244, 19.872], [8.681, 2.696, 22.227], [1.681, 1.223, 23.614], [-0.215, 7.878, 18.6], [3.431, 5.178, 23.985], [8.45, 6.75, 18.387], [6.921, 4.046, 20.37], [-0.099, 4.063, 20.294], [3.523, 6.557, 20.122], [6.692, 8.414, 16.658], [8.902, 1.936, 15.484], [-0.147, 6.549, 20.093], [1.728, 0.019, 16.512], [4.016, 6.412, 13.208], [-0.097, 5.502, 14.774], [6.867, 4.482, 12.367], [1.833, 7.81, 10.98], [6.571, 5.734, 15.922], [5.52, 7.159, 16.237], [3.321, 0.397, 15.85], [3.536, 3.034, 16.385], [1.621, 6.761, 15.778], [4.994, 3.226, 14.315], [5.351, 1.587, 15.721], [5.048, 7.676, 14.599], [8.608, 3.632, 13.954], [1.41, 8.956, 15.742], [0.353, 0.858, 15.773], [8.849, 5.385, 16.509], [6.865, 6.636, 20.301], [9.073, 10.243, 13.298]]}, "run_times": ["melt and quench of 2 cells with the learned potential PET-MAD, 64 runs (167 atoms): 2,083 to 6,681 s each on 4 vCPUs (AMD EPYC, Intel Xeon).", "r²SCAN relaxation, 128 runs (167 atoms): 107 to 625 s each on 16 vCPUs (AMD EPYC, Intel Xeon).", "HSE06 single point, 4 runs (167 atoms): 434 to 575 s each on 16 vCPUs (AMD EPYC)."]}